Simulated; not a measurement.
{"formula": "CuV2O6", "space_group": "C2/c", "property": "refractive index and optical absorption", "method": {"name": "r²SCAN by independent particles, moved to HSE06's gap, without excitons, local fields, phonons or spin–orbit coupling", "program": "dft", "known_error": "We have no test on magnets, and in our tests on 54 other crystals with direct gaps over 1.2 eV, it missed the refractive index measured below the gap by 3% on average."}, "notes": ["The onsets share the error of HSE06's gap. In our tests on nine magnetic oxides of copper, HSE06's gap was always wider than the measured one, by 1.4 eV on average.", "Coordinates of k are in the reciprocal axes of the conventional cell.", "The remaining notes are on the crystal's structure and ground state.", "r²SCAN can choose the wrong magnetic order, or give one to a crystal that really has none."], "caution": "Some of these results are doubtful; see the notes after them.", "values": {"refractive_index_at_long_wavelengths": 2.1, "electronic_permittivity": 4.4, "refractive_index_at_589_nm": 2.17, "refractive_index_at_589_nm_by_polarisation": {"nearly perpendicular to the ab plane": 2.04, "along b": 2.22, "at 5° from a": 2.24}, "birefringence_at_long_wavelengths": 0.184, "birefringence_at_589_nm": 0.205, "abbe_number": 22, "onset_of_direct_absorption_at_1_per_μm_eV": 3.8, "onset_above_band_gap_eV": 0.18, "onset_of_direct_absorption_at_10_per_μm_eV": 4.46, "direct_absorption_at_589_nm_per_μm": 0, "efficiency_of_an_ideal_solar_cell_0.5_μm_thick_by_direct_absorption_percent": 0.3}, "structure": {"cell": {"a": 9.654, "b": 8.592, "c": 5.924, "beta": 107.25}, "sites": [["Cu", "4e", 0, 0.0782, 0.25], ["V", "8f", 0.1986, 0.4095, 0.2288], ["O", "8f", 0.1202, 0.0854, 0.6804], ["O", "8f", 0.1369, 0.4879, 0.9398], ["O", "8f", 0.1433, 0.2269, 0.2258]], "relaxed_in": "r²SCAN", "starting_structure": "a calculated one from the Alexandria database"}, "ground_state": {"method": "r²SCAN", "program": "dft", "energy_above_hull_meV_per_atom": 7, "magnetic_order": "antiferromagnetic"}, "notes_on_the_results": {"notes": ["Every transition is moved up by 2.24 eV, which makes the least direct gap 3.71 eV, as in HSE06. The band gap in HSE06 is 3.62 eV, and without phonons nothing is absorbed between the two.", "The transition across r²SCAN's least direct gap, at the zone-boundary point k = (1, 0, 0), is forbidden or nearly so: its Kane energy 2|p|²/m is under 0.01 eV. The first transition at that point whose mean Kane energy is 1 eV or more lies 2.75 eV higher.", "The polarisations' onsets lie close together: their spread, from where one reaches 1 per μm to where all do, is 0.07 eV.", "Up to 11 eV, the mean ε₂, smoothed, has peaks of 0.54 at 4.0 eV, 5.6 at 6.0 eV, 6.9 at 6.8 eV and 4.2 at 10.0 eV.", "The mean indices, the absorption, its onsets and the efficiency are from n and k averaged over the three principal polarisations, whose permittivities are the eigenvalues of the complex tensor. The electronic permittivity is the mean of those eigenvalues in the static limit, and so needn't be the mean index squared.", "The shift exceeds the gap that it corrects, so the strength of the absorption near the edge is uncertain. Where that absorption is strong, the index is uncertain too, even at long wavelengths. In a magnet one shift for all transitions is crude, and those within an ion's own shell, which colour many such crystals, are missing.", "The remaining notes are on the crystal's structure and ground state.", "The crystal lies 7 meV per atom above another structure of this formula, one from the Materials Project in space group P-1.", "Without a U, the gap in r²SCAN of a compound with moments on an open d shell can be several times too narrow."]}, "run_times": {"this_property": ["HSE06 single point with band energies (18 atoms, 36 k-points, bands at 6 k-points, spin-polarised): 1.8 min on 16 vCPUs (AMD EPYC).", "r²SCAN single point with independent-particle optics, 2 runs (18 atoms, 180 k-points, spin-polarised): 73 s (1 k-point for the optics, 44 empty bands) and 11 min (72 empty bands) on 16 vCPUs (AMD EPYC).", "Together these used 3.8 vCPU-hours."]}}